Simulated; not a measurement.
{"formula": "VP4O12", "space_group": "C2/m", "property": "Bader charges", "method": {"name": "r²SCAN+U (U = 1 eV on V), with Bader's analysis of the density", "program": "our DFT code", "known_error": "In our tests on over 100 crystals, our DFT code's and VASP's mean charges of an element differed by 0.01 e in the median, and by about 0.3 e at most, in perchlorates, where our DFT code's match a calculation with all the electrons."}, "notes": ["Sites are numbered by element in the order of the structure's list, and are given only where an element's atoms differ by 0.05 e or more.", "A Bader charge is not an oxidation state: in a salt it's usually smaller, and in an alloy it also counts how the atoms share the space.", "Our own script averages the atoms' charges, and gives any maximum of the density on a bond between two like atoms of a non-metal or metalloid to those atoms.", "The remaining notes are on the crystal's structure and ground state.", "r²SCAN+U can choose the wrong magnetic order, or give one to a crystal that really has none.", "A U can give moments to a compound with one d electron that really has none, as it does the metal SrVO₃, and VO₂, whose ions really pair."], "caution": "The crystal's structure or ground state is in some doubt; see the notes after the results.", "values": {"mean_charges_e": {"V": 2.34, "P": 3.87, "O": -1.48}, "charges_of_unlike_sites_e": {"P1": 3.83, "P2": 3.9, "O1": -1.59, "O2": -1.6, "O3": -1.44, "O4": -1.58, "O5": -1.36, "O6": -1.46, "O7": -1.46}, "mean_basin_volumes_Å3": {"V": 6.8, "P": 3.0, "O": 16.6}}, "structure": {"cell": {"a": 16.829, "b": 12.643, "c": 5.172, "beta": 102.7}, "sites": [["V", "4e", 0.25, 0.25, 0], ["P", "8j", 0.0801, 0.2274, 0.1718], ["P", "8j", 0.195, 0.381, 0.4666], ["O", "4g", 0, 0.2821, 0], ["O", "4i", 0.3266, 0, 0.6128], ["O", "8j", 0.0685, 0.1312, 0.3089], ["O", "8j", 0.1093, 0.3276, 0.368], ["O", "8j", 0.1415, 0.2286, 0.9886], ["O", "8j", 0.2216, 0.374, 0.7619], ["O", "8j", 0.2462, 0.1602, 0.6895]], "relaxed_in": "r²SCAN+U (U = 1 eV on V)", "starting_structure": "a calculated one from the Materials Project"}, "ground_state": {"method": "r²SCAN+U", "program": "our DFT code", "energy_above_hull_meV_per_atom": 38, "magnetic_order": "ferromagnetic", "kind_of_order_is_decided_in_this_method": false}, "notes_on_the_results": {"notes": ["The basins leave out 19% of the cell, where the density is under 0.001 electrons per bohr³.", "The remaining notes are on the crystal's structure and ground state.", "Another structure of this formula, one from the Materials Project in space group Pbcn, lies 19 meV per atom below the crystal.", "The magnetic order is undecided, since the lowest states are too close to rank with confidence.", "The gap depends on the order: in r²SCAN+U and on the same k-points, another state, with opposed spins and no net moment, has a gap that is 0.18 eV wider."]}, "run_times": {"this_property": ["Our DFT code, r²SCAN+U single point with Bader charges (34 atoms, 96 k-points, spin-polarised): 93 s on 16 vCPUs (AMD EPYC)."]}}